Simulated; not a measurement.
{"subject": "BP with Cd on 6.25% of the B sites (2.7×10²¹ cm⁻³)", "series": ["Dopants on 6.25% of the B sites of BP (2.7×10²¹ cm⁻³)", "Cd on B in BP"], "host": {"name": "BP", "space_group": "F-43m", "conventional_vectors_ang": {"a": [4.536, 0.0, 0.0], "b": [0.0, 4.536, 0.0], "c": [0.0, 0.0, 4.536]}, "about": "Its lattice was relaxed beforehand in our DFT code, with r²SCAN.", "conduction_edge_at": "0.82 of the way from Γ to X", "valence_edge_at": "Γ"}, "cell": {"about": "One neutral dopant in a periodic cell with the undoped lattice, so the dopants form an ordered array, all of them substitutional, with no pairs, clusters or compensating defects. It doesn't show whether so much can be dissolved, or how much of it would be active in a real sample. In particular, one neutral dopant can't form a negative DX centre by taking another's electron.", "formula": "B15P16Cd", "nearest_dopants_apart_ang": 7.9, "vectors_ang": [[-4.536, 4.536, 4.536], [4.536, -4.536, 4.536], [4.536, 4.536, -4.536]]}, "structure": {"method": "r²SCAN in VASP 6.6.1 (our patched build), on a k-mesh of 4×4×4, shifted off Γ, with our own optimiser. PBEsol first relaxed 6 starts with no symmetry in a cell of 64 atoms: the dopant on its site, with its neighbours moved out or in, with a bond broken in either of two ways, and shaken. r²SCAN then relaxed the lowest few there, each with the symmetry that it nearly had, and the best once more with no symmetry and a bond stretched. The lowest, and up to three others that might be lower at this concentration, were then relaxed in this cell. A form with less symmetry is taken only if it's lower by about 0.03 eV. In r²SCAN, a dopant whose valence differs from the replaced atom's began with a moment, and unless one is given lost it, or was lower without it. A hybrid's own relaxation, which wasn't run, might trap a carrier that this leaves free.", "site": "B site, beside 4 P", "point_group": "-43m", "keeps_the_site's_symmetry": true, "dopant's_move_ang": 0.0, "bonds_ang": ["P 2.303", "P 2.303", "P 2.303", "P 2.303"], "the_replaced_atom's_bonds_ang": ["P 1.964", "P 1.964", "P 1.964", "P 1.964"], "atoms_near_the_dopant_ang": ["Cd 0.000 0.000 0.000", "P 1.330 -1.330 -1.330", "P -1.330 1.330 -1.330", "P -1.330 -1.330 1.330", "P 1.330 1.330 1.330", "B -0.007 -2.315 2.315", "B -0.007 2.315 -2.315", "B -2.315 -0.007 2.315", "B 2.315 2.315 0.007", "B 2.315 0.007 2.315", "B -2.315 2.315 -0.007", "B 0.007 2.315 2.315", "B 0.007 -2.315 -2.315", "B 2.315 -0.007 -2.315", "B 2.315 -2.315 -0.007", "B -2.315 0.007 -2.315", "B -2.315 -2.315 0.007", "P -1.105 1.105 3.408", "P -1.105 -1.105 -3.408", "P -1.105 -3.408 -1.105", "P -1.105 3.408 1.105", "P 1.105 -3.408 1.105", "P -3.408 -1.105 -1.105", "P 1.105 1.105 -3.408", "P 3.408 1.105 -1.105", "P 3.408 -1.105 1.105", "P 1.105 -1.105 3.408", "P -3.408 1.105 1.105", "P 1.105 3.408 -1.105"]}, "lattice_strain": {"method": "r²SCAN in VASP 6.6.1 (our patched build): the doped cell's stress, less the undoped cell's and corrected for the plane waves' cutoff and the forces left on its atoms, over the host's stiffness. This is the strain that would free the cell, to first order, averaged over the dopant's orientations. It includes the free carriers' own effect. The bands below are at the undoped lattice, and the gap's further change is the undoped host's under this strain, in r²SCAN.", "known_error": "Against measured lattices, for 17 dopants in Si, Ge, diamond, GaAs, GaSb and two oxides, the median error in the strain over the dopants' density was 0.25 Å³, or 9%, with every sign right, which passed our check. In those oxides, Nb's in SrTiO₃ was 1% too large, and Sn's in In₂O₃ 37% too small. It has no layered host.", "mean_linear_strain_percent": 1.82, "linear_strain_over_the_dopants'_density_ang3": 6.8, "gap's_further_change_eV": 0.075}, "bands": {"method": "Each method is a self-consistent run in VASP 6.6.1 (our patched build) on the structure above, with a Gaussian smearing of 0.08 eV and no spin–orbit coupling. Our own script unfolds its orbitals by projecting them on the host's Bloch states. A doped cell's band edge is where most of the weight of the host's edge state has gone, so the dopant's own states may lie in the gap beyond it. Where the dopant splits degenerate states, an edge or valley is the mean of those that fold onto one k-point of the cell. Changes are from the same cell with no dopant, and an edge's own shift is against the mean potential at the cores of the host's atoms beyond the dopant's neighbours. A share on an atom is that of the weight within all the atoms' spheres. Carriers count as free where over half of their orbital (or 35%, if that gives a whole number of them) lies on the host's few states nearest the edge, or nearly all on its nearest dozen, and the edge itself holds some. Two filled orbitals that share one such state evenly count as one. The plane waves reach 330 eV, with the PAW files B_GW, Cd_GW and P_GW. Levels are from the doped cell's valence edge, and their ranges are over the k-points that were run. The dopant's own are the states with over a quarter of their weight on it, within the energies that were looked at. For these levels, an edge that isn't well defined is taken as the undoped cell's, aligned by the potential at the cores, or, in a cell with no free carriers or partly filled band, as its lowest empty level, if that is higher.", "known_error": "Which of a dopant's carriers are bound, and its own levels, weren't checked against measurements, and one dopant in a cell can't be a mixture of charge states. Mo on 6.25% of In₂O₃'s In sites has no free electrons here in HSE06, though measured Mo-doped films have 2 to 5×10²⁰ cm⁻³. In our tests on F in ZnO and Al in Si, a cutoff of 620 eV with finer grids moved the meta-GGAs' change of gap, Fermi level and mass by at most 1%. For Al in 54 atoms of Si, a finer k-mesh moved HSE06's by 3%, 1% and under 1%. The array's shape matters. For 147 dopants in two shapes of cell, scaled to one concentration, r²SCAN's change of gap differed by a median of 0.012 eV (28% of it), and for one in ten by over 0.04 eV, or more than its own size.", "HSE06, a screened hybrid": {"k_mesh": "3×3×3, through Γ", "spin": "It was run without spin.", "outcome": "The dopant mixes so strongly with the host's valence band that its holes are neither clearly free nor clearly bound, so they are given no number, Fermi level or mass.", "undoped_gap_eV": 1.962, "conduction_edge": {"shift_eV": 0.187, "weight_kept_percent": 89, "on_the_dopant_percent": 5.5}, "valence_edge": {"note": "It isn't well defined, since the dopant spreads its weight over levels that lie well apart.", "split_between": [{"shift_eV": -1.097, "weight_percent": 34}, {"shift_eV": 0.822, "weight_percent": 58}]}, "impurity_bands_in_the_gap": [{"range_at_its_few_k_points_eV": [-0.19, 0.82], "on_the_dopant_percent": 15, "on_its_neighbours_percent": 34, "can_hold_electrons": 2}], "energies_looked_at_eV": [-1.7, 5.4], "notes": ["Its k-mesh is too coarse to give a wide band's mean level or filling, and may part one such band into several entries."]}, "r²SCAN, a meta-GGA": {"k_mesh": "6×6×6, shifted off Γ", "spin": "It was started with a moment, and lost it.", "outcome": "The dopant mixes so strongly with the host's valence band that its holes are neither clearly free nor clearly bound, so they are given no number, Fermi level or mass.", "undoped_gap_eV": 1.411, "conduction_edge": {"shift_eV": 0.188, "weight_kept_percent": 89, "on_the_dopant_percent": 5.5}, "valence_edge": {"note": "It isn't well defined, since the dopant spreads its weight over levels that lie well apart.", "split_between": [{"shift_eV": -1.083, "weight_percent": 33}, {"shift_eV": 0.709, "weight_percent": 59}]}, "impurity_bands_in_the_gap": [{"mean_eV": 0.16, "range_eV": [-0.25, 0.71], "filled_percent": 59, "on_the_dopant_percent": 14, "on_its_neighbours_percent": 33, "can_hold_electrons": 2}], "energies_looked_at_eV": [-1.4, 4.8]}, "TASK, a meta-GGA made for band gaps": {"k_mesh": "6×6×6, shifted off Γ", "spin": "It was started with a moment, and lost it.", "outcome": "The dopant mixes so strongly with the host's valence band that its holes are neither clearly free nor clearly bound, so they are given no number, Fermi level or mass.", "undoped_gap_eV": 1.479, "conduction_edge": {"shift_eV": 0.213, "weight_kept_percent": 89, "on_the_dopant_percent": 5.7}, "valence_edge": {"note": "It isn't well defined, since the dopant spreads its weight over levels that lie well apart.", "split_between": [{"shift_eV": -1.214, "weight_percent": 30}, {"shift_eV": 0.733, "weight_percent": 62}]}, "impurity_bands_in_the_gap": [{"mean_eV": 0.12, "range_eV": [-0.37, 0.73], "filled_percent": 59, "on_the_dopant_percent": 14, "on_its_neighbours_percent": 33, "can_hold_electrons": 2}], "energies_looked_at_eV": [-1.5, 5.1]}, "LAK, a meta-GGA made for gaps and bonding": {"k_mesh": "6×6×6, shifted off Γ", "spin": "It was started with a moment, and lost it.", "outcome": "The dopant mixes so strongly with the host's valence band that its holes are neither clearly free nor clearly bound, so they are given no number, Fermi level or mass.", "undoped_gap_eV": 1.767, "conduction_edge": {"shift_eV": 0.184, "weight_kept_percent": 89, "on_the_dopant_percent": 5.4}, "valence_edge": {"note": "It isn't well defined, since the dopant spreads its weight over levels that lie well apart.", "split_between": [{"shift_eV": -1.074, "weight_percent": 35}, {"shift_eV": 0.781, "weight_percent": 57}]}, "impurity_bands_in_the_gap": [{"mean_eV": 0.25, "range_eV": [-0.16, 0.78], "filled_percent": 59, "on_the_dopant_percent": 15, "on_its_neighbours_percent": 34, "can_hold_electrons": 2}], "energies_looked_at_eV": [-1.4, 5.1]}}, "run_times": ["PBEsol relaxation of a doped cell in VASP, 6 runs (64 atoms): 188 to 424 s each on 8 vCPUs (AMD EPYC).", "r²SCAN relaxation of a doped cell in VASP (64 atoms): 549 s on 16 vCPUs (AMD EPYC).", "r²SCAN relaxation of a doped cell in VASP (64 atoms): 664 s on 32 vCPUs (Intel Xeon).", "r²SCAN relaxation of a doped cell in VASP, 2 runs (32 atoms): 127 to 204 s each on 8 vCPUs (AMD EPYC, Intel Xeon).", "r²SCAN bands of the doped cell in VASP, 2 runs (32 atoms): 300 to 359 s each on 8 vCPUs (AMD EPYC, Intel Xeon).", "r²SCAN stress of the doped cell in VASP (32 atoms): 478 s on 8 vCPUs (AMD EPYC).", "r²SCAN stress of the undoped cell in VASP (32 atoms): 216 s on 8 vCPUs (AMD EPYC).", "r²SCAN bands of the undoped cell in VASP (32 atoms): 207 s on 8 vCPUs (AMD EPYC).", "r²SCAN bands of the undoped cell with carriers in a uniform background in VASP (32 atoms): 229 s on 8 vCPUs (AMD EPYC).", "TASK bands of the doped cell in VASP (32 atoms): 302 s on 8 vCPUs (AMD EPYC).", "TASK bands of the undoped cell in VASP (32 atoms): 250 s on 8 vCPUs (AMD EPYC).", "TASK bands of the undoped cell with carriers in a uniform background in VASP (32 atoms): 258 s on 8 vCPUs (AMD EPYC).", "LAK bands of the doped cell in VASP (32 atoms): 480 s on 8 vCPUs (Intel Xeon).", "LAK bands of the undoped cell in VASP (32 atoms): 130 s on 8 vCPUs (AMD EPYC).", "LAK bands of the undoped cell with carriers in a uniform background in VASP (32 atoms): 133 s on 8 vCPUs (AMD EPYC).", "HSE06 bands of the doped cell in VASP (32 atoms): 860 s on 32 vCPUs (AMD EPYC).", "HSE06 bands of the undoped cell in VASP (32 atoms): 778 s on 32 vCPUs (AMD EPYC).", "HSE06 bands of the undoped cell with carriers in a uniform background in VASP (32 atoms): 623 s on 32 vCPUs (AMD EPYC)."]}